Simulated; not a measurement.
{"formula": "RbCo2F6", "space_group": "C2/m", "property": "Bader charges", "method": {"name": "r²SCAN+U (U = 2.3 eV on Co), with Bader's analysis of the density", "program": "our DFT code", "known_error": "In our tests on over 100 crystals, our DFT code's and VASP's mean charges of an element differed by 0.01 e in the median, and by about 0.3 e at most, in perchlorates, where our DFT code's match a calculation with all the electrons."}, "notes": ["A Bader charge is not an oxidation state: in a salt it's usually smaller, and in an alloy it also counts how the atoms share the space.", "Our own script averages the atoms' charges, and gives any maximum of the density on a bond between two like atoms of a non-metal or metalloid to those atoms.", "The remaining notes are on the crystal's structure and ground state.", "In our tests on five chlorides and bromides, the gap in r²SCAN with a U was up to 1.5 eV too narrow. We have tested no fluoride, whose gap may be several eV too narrow.", "r²SCAN+U can choose the wrong magnetic order, or give one to a crystal that really has none.", "With a U, an order of the d orbitals can distort a crystal far more than it really does."], "caution": "The crystal's structure or ground state is in some doubt; see the notes after the results.", "structure": {"cell": {"a": 13.13, "b": 9.24, "c": 5.312, "beta": 113.73}, "sites": [["Rb", "2a", 0, 0, 0], ["Rb", "2d", 0, 0.5, 0.5], ["Co", "8j", 0.2499, 0.1669, 0.7493], ["F", "4i", 0.1622, 0, 0.7807], ["F", "4i", 0.3382, 0, 0.7242], ["F", "8j", 0.1576, 0.1963, 0.3519], ["F", "8j", 0.1594, 0.307, 0.8497]], "relaxed_in": "r²SCAN+U (U = 2.3 eV on Co)", "starting_structure": "a calculated one from the Alexandria database"}, "values": {"mean_charges_e": {"Rb": 0.94, "Co": 1.78, "F": -0.75}, "mean_basin_volumes_Å3": {"Rb": 27.1, "Co": 8.2, "F": 15.6}}, "ground_state": {"method": "r²SCAN+U", "program": "our DFT code", "energy_above_hull_meV_per_atom": 47, "magnetic_order": "antiferromagnetic"}, "notes_on_the_results": {"notes": ["The basins leave out 7% of the cell, where the density is under 0.001 electrons per bohr³.", "The remaining notes are on the crystal's structure and ground state.", "The crystal's structure is within 0.1 Å of space group P-31m.", "The crystal's relaxation began in space group P-31m with 9 atoms in the primitive cell, and didn't keep that symmetry.", "Another structure of this formula, one built by analogy in space group Fd-3m, lies 21 meV per atom below the crystal."]}, "run_times": {"this_property": ["Our DFT code, r²SCAN+U single point with Bader charges (36 atoms, 80 k-points, spin-polarised): 97 s on 16 vCPUs (Intel Xeon)."]}}